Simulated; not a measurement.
{"material": "amorphous Zr₆₁Al₃₉ oxynitride with 44% N", "nominal_atomic_percent": {"Al": 15.73, "N": 26.25, "O": 33.41, "Zr": 24.6}, "how_its_cells_were_made": "The learned potential PET-MAD-S 1.6 cooled 6 melts of about 99 atoms (starting temperature 3500 to 4200 K) at 77 to 260 K/ps, with its pressure corrected to DFT's, to 45% of their starting temperature, and then to 300 K in a few ps. VASP, in r²SCAN+rVV10 without spin, then relaxed each glass's atoms and volume at 0 K. Springs kept the hot anions from pairing. So fast a quench leaves more disorder than a real glass has, and the composition may really crystallise or unmix.", "cell": "Number 3 of 6. One cell's values scatter about the glass's.", "atoms_in_the_cell": {"Al": 16, "N": 26, "O": 33, "Zr": 24}, "structure": {"method": "A learned potential's quench, last relaxed in r²SCAN+rVV10 by our DFT code.", "cubic_cell_side_angstrom": 10.71, "positions_angstrom": {"Al": [[5.73, 9.59, 3.13], [10.39, 8.85, 10.25], [1.58, 10.29, 8.98], [3.42, 0.74, 3.86], [1.3, 4.97, 10.67], [5.05, 3.58, 4.13], [6.88, 9.61, 6.03], [1.21, 9.4, 4.24], [2.73, 1.26, 6.76], [2.64, 2.9, 2.1], [4.91, 3.02, 7.43], [10.31, 3.29, 1.87], [8.73, 4.95, 3.56], [1.38, 6.58, 8.02], [7.74, 10.34, 0.56], [4.26, 0.73, 1.06]], "N": [[1.61, 2.44, 5.85], [2.85, 5.3, 4.51], [2.13, 6.41, 9.76], [2.46, 1.41, 0.98], [1.16, 5.14, 6.72], [1.75, 1.29, 8.35], [9.18, 4.4, 7.46], [0.0, 10.22, 5.39], [10.37, 5.78, 4.15], [5.89, 1.83, 1.8], [9.44, 1.77, 7.68], [5.56, 9.18, 7.44], [7.94, 6.28, 2.4], [7.35, 10.17, 2.41], [0.74, 3.63, 9.49], [5.33, 5.29, 3.25], [3.7, 2.5, 3.53], [1.36, 9.56, 0.0], [8.19, 3.97, 10.15], [8.59, 3.51, 2.39], [4.72, 1.67, 9.99], [3.6, 3.99, 8.34], [7.82, 5.07, 5.18], [10.67, 8.9, 2.94], [0.03, 4.99, 1.27], [2.28, 7.18, 2.0]], "O": [[4.69, 7.16, 0.17], [4.82, 3.94, 5.9], [4.1, 9.88, 0.04], [5.49, 9.69, 4.89], [6.63, 3.25, 7.78], [9.47, 10.02, 0.45], [8.02, 0.25, 5.44], [6.7, 9.58, 10.01], [8.06, 9.32, 7.48], [5.57, 4.65, 0.24], [10.44, 1.92, 0.72], [2.58, 8.36, 4.6], [7.49, 6.61, 10.09], [6.64, 2.63, 4.55], [7.86, 6.74, 7.38], [5.49, 6.12, 8.33], [4.78, 6.97, 5.52], [3.06, 0.03, 5.51], [4.28, 10.47, 2.64], [7.76, 8.31, 4.91], [7.83, 1.27, 10.5], [2.83, 7.25, 7.21], [10.52, 7.25, 7.78], [10.63, 9.69, 8.65], [9.77, 2.96, 5.02], [1.69, 0.23, 3.36], [9.65, 0.85, 3.04], [2.76, 4.12, 0.69], [3.07, 9.68, 8.19], [5.44, 7.85, 2.85], [0.98, 2.98, 2.97], [4.45, 1.35, 7.29], [10.09, 7.32, 0.36]], "Zr": [[3.51, 5.43, 6.46], [2.61, 2.48, 9.8], [6.31, 2.69, 0.1], [8.93, 9.67, 3.77], [9.37, 2.4, 9.73], [9.58, 10.52, 7.1], [6.61, 6.56, 4.57], [8.84, 5.61, 0.63], [7.42, 5.04, 8.51], [4.87, 10.54, 8.99], [6.01, 6.24, 1.55], [6.85, 8.04, 8.61], [7.55, 1.79, 2.97], [9.61, 6.09, 6.39], [1.14, 4.4, 4.72], [8.1, 3.03, 6.15], [0.63, 0.2, 1.45], [2.86, 8.09, 0.29], [3.6, 6.86, 3.55], [0.32, 1.42, 4.58], [3.83, 8.87, 6.32], [4.15, 5.46, 9.7], [0.47, 3.23, 7.51], [0.27, 6.93, 2.38]]}}, "density": {"method": "The volume that VASP's r²SCAN+rVV10 gave after the learned potential's quench.", "known_error": "It was 4% from the measured density (root mean square) in 45 oxide glasses and dense films.", "g_per_cm3": 4.75}, "thermal_conductivity": {"method": "Calculated by the harmonic theory of Allen and Feldman, in r²SCAN+rVV10 without spin, by our plane-wave PAW DFT code. That relaxed the cell's atoms again at its volume, to 0.003 eV/Å, and found its force constants by perturbation theory, at 500 eV and Γ. They were interpolated to 4×4×4 wavevectors, with the long-ranged forces of the Born charges. A mode's diffusivity sums its couplings to the others by the heat flux, and we gave that sum's delta function a Gaussian's standard deviation of 1.3 meV, which is four spacings of the lower half of the modes. The modes have Bose–Einstein statistics, and the structure is frozen at every temperature. Anharmonicity, the long free paths of sound waves, any electrons' heat and a film's interfaces are left out.", "known_error": "It usually reads low, and it failed its check on films. For about 55 bulk oxide glasses at room temperature, it gave a median 0.8 of the measured value, and 0.65 to 1.1 for eight in ten. About a quarter of those were measured as diffusivities, which we multiplied by our own heat capacities. For 19 oxide and nitride films the median was 0.8 too, but that range was 0.5 to 1.6, and it predicted the changes between one laboratory's films no better than assuming none. In–Zn and In–Ga–Zn oxides read 0.45 to 0.75, and no oxide of Hf or Zr could be checked. Other temperatures are nearly unchecked, and the cold values can be much lower still, as Si₃N₄'s was at 100 K.", "at_300_k_w_per_m_k": 1.02, "along_x_y_and_z_at_300_k_w_per_m_k": [0.988, 0.953, 1.11], "by_temperature_w_per_m_k": {"100 K": 0.474, "150 K": 0.677, "200 K": 0.827, "250 K": 0.936, "300 K": 1.02, "400 K": 1.12, "500 K": 1.17, "600 K": 1.21}}, "dielectric_response": {"method": "Perturbation theory in r²SCAN+rVV10 by our DFT code, on a shifted 2×2×2 mesh, with the ions' part from the harmonic modes at Γ. One soft mode can dominate that part in a cell.", "known_error": "These weren't themselves checked against measurements. In 356 oxide cells both constants were a median 2% above those of a method in VASP, whose static constant erred by about 25% against measured oxides. That one was 1.6 to 1.8 times too high for five of nine films with much La or Zr, and only 0.4 to 0.6 of the four highest measured constants, those of Nb₂O₅, SrTa₂O₆, LaLuO₃ and a bismuth borate.", "electronic_dielectric_constant": 5.29, "static_dielectric_constant": 21.4, "mean_born_charges_e": {"Al": 2.89, "N": -3.04, "O": -2.5, "Zr": 4.8}}, "notes_on_the_results": {"remarks": ["1 of the 6 melts showed Bragg peaks at first, and ended amorphous only when cooled again, faster."]}, "run_times": ["r²SCAN+rVV10 relaxation, perturbation theory with a field and Allen–Feldman sums in our DFT code (99 atoms): 451 s on 16 vCPUs (AMD EPYC)."]}